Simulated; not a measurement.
{"formula": "SrMgGe", "space_group": "Pnma", "property": "point defect", "of": {"defect": "B on Ge's site"}, "method": {"name": "HSE06 supercell at one k-point, with the atoms held where r²SCAN left them after a search in PBEsol, and corrected for its size", "program": "VASP 6.6.1, with our DFT code for the band gap and the permittivities, our DFT code for the step to the valence-band top, and pydefect 0.10.1 for the correction", "known_error": "Only two deep acceptors' levels were checked, which were 0.06 and 0.13 eV deeper than measured. Any check of this hybrid's levels against measurement, here or in the notes, used r²SCAN's step from the supercell's highest filled level to the valence-band top. None was repeated with the hybrid's own step, which is used here. That step is calculated in our DFT code, and is taken to be the same in VASP."}, "notes": ["Charges from +1 to −1 were calculated, in a supercell of 48 atoms whose images lie 11.6 Å apart. There, at one mean-value k-point, away from Γ, VASP relaxed eight defect structures with PBEsol, and then, with r²SCAN, the best at each charge that the defect held. A relaxation stops, often at its first step in the second functional, once it is predicted to gain under 4 meV more in the first or 8 meV in the second, and that gain is counted. One that runs out of steps may have up to 50 meV left. The size correction (after Kumagai and Oba) uses a static permittivity of 23 to 31 by axis, from our DFT code's perturbation theory with r²SCAN. That functional gives this crystal a direct gap of only 0.32 eV, so the permittivity is a rough one, from a coarse k-mesh that avoids the points of high symmetry.", "Only the nearest neighbours are listed, so longer bonds may be left out.", "A shallow level's depth isn't the hybrid's own, since the model takes its mass and permittivity from the study in r²SCAN.", "The remaining notes are on the crystal's structure and ground state.", "A real form can lie above another if it is made at high pressure or temperature. DFT can also misrank two forms, as r²SCAN puts rutile above anatase, and hcp Co above bcc."], "caution": "The crystal's structure or ground state is in some doubt; see the notes after the results.", "values": {"host_band_gap_eV": 0.39, "stable_charges": [0, -1], "transition_levels": [{"charges": "0/-1", "above_valence_band_eV": 0.0, "below_conduction_band_eV": 0.39, "kind": "shallow acceptor"}]}, "structure": {"cell": {"a": 7.842, "b": 4.605, "c": 8.567}, "sites": [["Sr", "4c", 0.0151, 0.25, 0.1834], ["Mg", "4c", 0.1413, 0.25, 0.5629], ["Ge", "4c", 0.2803, 0.25, 0.8914]], "relaxed_in": "r²SCAN", "starting_structure": "a calculated one from the Materials Project"}, "ground_state": {"method": "r²SCAN", "program": "our DFT code", "energy_above_hull_meV_per_atom": 11, "magnetic_order": "none"}, "notes_on_the_results": {"notes": ["VASP then ran HSE06 on two of the defect's structures and on the perfect cell, with the atoms held. Those are the states that were stable in r²SCAN or might become so, and the hybrid hasn't tested any other charge. The valence-band top is the perfect cell's highest level, moved by HSE06's own step from its k-point to the true top, and the gap of 0.4 eV is HSE06's by our DFT code. The step from the perfect cell's highest filled level to the valence-band top is 0.35 eV, by two HSE06 runs in our DFT code on r²SCAN's structures: the perfect supercell at its one k-point, and the crystal's own cell on a k-mesh. Having only one k-point shifts that level, usually downwards through the exact exchange, and counting the step from it cancels that error.", "As the Fermi level rises through the gap, the defect's charge goes from 0 to −1. (0/−1) is shallow: no deeper state of its hole was found, and a hydrogen-like model with a calculated band mass of 0.42 free-electron masses binds it by under 0.01 eV. No positive state was found to be stable in the gap.", "Counting from the valence-band top, the study from r²SCAN's energies, in the same gap, has (0/−1) shallow, under 0.01 eV from the valence-band top by a hydrogen-like model.", "At a charge of −1, it has 4 Mg at 2.53 to 2.90 Å and 5 Sr at 3.15 to 3.31 Å, where Ge had 4 Mg at 2.80 to 3.02 Å and 5 Sr at 3.25 to 3.33 Å.", "The remaining notes are on the crystal's structure and ground state.", "The crystal lies 11 meV per atom above another structure of this formula, one built by analogy with a form of BaMgGe, in space group P4/nmm.", "In r²SCAN, a gap as narrow as this crystal's is often half the real one, or less."]}, "run_times": {"this_property": ["Our DFT code, r²SCAN single point (12 atoms, 45 k-points): 9 s on 4 vCPUs (AMD EPYC).", "Our DFT code, HSE06 single point with band energies (12 atoms, 54 k-points, bands at 4 k-points): 85 s on 16 vCPUs (AMD EPYC).", "Our DFT code, r²SCAN single point with band energies (12 atoms, 72 k-points, bands at 4 k-points): 10 s on 4 vCPUs (AMD EPYC).", "Our DFT code, r²SCAN DFPT permittivity and Born charges with their ground state (12 atoms, 45 k-points): 1.7 min on 16 vCPUs (AMD EPYC).", "Our DFT code, r²SCAN DFPT Γ-point phonons with their ground state (12 atoms, 45 k-points): 11 min on 16 vCPUs (AMD EPYC).", "pydefect, finite-size charge corrections, 8 runs: 2 to 4 s each on 4 vCPUs, summing to 21 s.", "Our DFT code, HSE06 single point of the perfect supercell for the step to the valence-band top (48 atoms, 1 k-point): 24 s on 16 vCPUs (Intel Xeon).", "Our DFT code, HSE06 single point with band edges for the step to the valence-band top (12 atoms, 72 k-points): 10 s on 16 vCPUs (Intel Xeon).", "Its runs, timed or not, include those on the perfect crystal, and the semilocal search for the defect's structures."]}}